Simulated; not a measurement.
{"formula": "La2GdSbO7", "space_group": "Imma", "property": "Mössbauer parameters", "of": {"nucleus": "155Gd"}, "method": {"name": "r²SCAN", "program": "dft", "known_error": "In our tests its isomer shifts missed 17 measured ones by 0.02 mm/s on average, of a range of 0.7."}, "notes": ["The parameters are for atoms at rest. Velocities are for the γ ray of 86.5 keV. The coupling is eQVzz, for the ground level's tabulated quadrupole moment Q of +1270 mb (Stone, IAEA, INDC(NDS)-0833, 2021).", "The isomer shift is against a source in SmPd₃, from the density at the nucleus by a straight line that is fitted to the measured shifts of 17 sites. Thirteen of those sites are in closely related silicides, and none is in an oxide. In our tests on three metals, Vzz was 0.4 to 1.6 times the measured one.", "Spin–orbit coupling is left out, which can move the gradients at and beside Gd and Sb. In our tests it moved some heavy elements' by next to nothing, and Bi's in Bi₂Se₃ by over half.", "The gradients are those of the magnetic state, whose order, uneven filling of the orbitals or slight distortion can give a site a gradient or an asymmetry that the structure's symmetry forbids.", "The remaining notes are on the crystal's structure and ground state.", "The gap in r²SCAN is typically 20 to 30% too narrow, by our tests.", "r²SCAN can choose the wrong magnetic order, or give one to a crystal that really has none."], "structure": {"cell": {"a": 7.663, "b": 7.784, "c": 10.943}, "sites": [["La", "4a", 0, 0, 0], ["La", "4c", 0.25, 0.25, 0.25], ["Gd", "4d", 0.25, 0.25, 0.75], ["Sb", "4b", 0, 0, 0.5], ["O", "4e", 0, 0.25, 0.13], ["O", "4e", 0, 0.25, 0.4477], ["O", "4e", 0, 0.25, 0.861], ["O", "16j", 0.1897, 0.0216, 0.6228]], "relaxed_in": "r²SCAN", "starting_structure": "a guess, made by putting other elements into another crystal's structure, and relaxing or resizing it with learned potentials"}, "values": {"sites": {"Gd": {"isomer_shift_mm_per_s": 0.47, "quadrupole_coupling_mm_per_s": 10.97, "Vzz_1e21_V_per_m2": 24.9, "asymmetry": 0.38, "Vzz_axis": "at 68° to its shortest bond (to O)"}}}, "ground_state": {"method": "r²SCAN", "program": "dft", "energy_above_hull_meV_per_atom": 4, "magnetic_order": "antiferromagnetic"}, "notes_on_the_results": {"notes": ["No hyperfine field is given, since in our tests at Eu and Gd its contact part was 3 to 8 times the whole measured field."]}, "run_times": {"this_property": ["r²SCAN single point with electric field gradients (22 atoms, 5×5×5 k-mesh, spin-polarised): 88 s on 16 vCPUs (Intel Xeon)."]}}